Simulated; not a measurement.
{"formula": "Ca3IrAl3Si2", "space_group": "P-62m", "property": "electric field gradients and quadrupole couplings", "method": {"name": "r²SCAN", "program": "dft", "known_error": "These runs use's own PAW data, which differ from the ground state's."}, "notes": ["The gradients are for atoms at rest. Vzz is the tensor's principal value of largest size. A coupling is the size of eQVzz/h, for the isotope's tabulated quadrupole moment Q (Stone, IAEA, INDC(NDS)-0833, 2021).", "Spin–orbit coupling is left out, which can move the gradients at and beside Ir. In our tests it moved some heavy elements' by next to nothing, and Bi's in Bi₂Se₃ by over half."], "caution": "Some of these results are doubtful; see the notes after them.", "structure": {"cell": {"a": 6.87, "c": 4.355}, "sites": [["Ca", "3f", 0.4238, 0, 0], ["Ir", "1a", 0, 0, 0], ["Al", "3g", 0.7698, 0, 0.5], ["Si", "2d", "1/3", "2/3", 0.5]], "relaxed_in": "r²SCAN", "starting_structure": "a calculated one from the Alexandria database"}, "values": {"sites": {"Ca": {"Vzz_1e21_V_per_m2": -0.42, "asymmetry": 0.18, "isotope": "43Ca", "quadrupole_coupling_size_MHz": 0.409, "highest_NQR_line_MHz": 0.087}, "Ir": {"Vzz_1e21_V_per_m2": -16.6, "asymmetry": 0.0, "Vzz_axis": "along c", "isotope": "191Ir", "quadrupole_coupling_size_MHz": 328, "highest_NQR_line_MHz": 164}, "Al": {"Vzz_1e21_V_per_m2": -1.87, "asymmetry": 0.58, "isotope": "27Al", "quadrupole_coupling_size_MHz": 6.64, "highest_NQR_line_MHz": 1.88}, "Si": {"Vzz_1e21_V_per_m2": -5.05, "asymmetry": 0.0}}}, "ground_state": {"method": "r²SCAN", "program": "dft", "energy_above_hull_meV_per_atom": 90, "magnetic_order": "none"}, "notes_on_the_results": {"notes": ["By Löwdin's projections in the DFT code, Ir's d orbitals hold 8.22 electrons, and dxy + dx²−y² − (dxz + dyz)/2 − dz² is +0.14, with z along the axis of Vzz. These counts move charge from anions to cations, so they compare only between sites with like neighbours, and to about 0.03 electron. A positive imbalance makes Vzz more positive, but uneven p orbitals, which aren't counted, often outweigh it.", "The gradient at Ir is less sure than the known error says.", "At Ca, Al and Si, a coarser mesh of k-points may change the gradient by up to a quarter, or by 0.04 × 10²¹ V/m² where it is small."]}, "run_times": {"this_property": ["r²SCAN single point with electric field gradients (9 atoms, 2,736 k-points): 1.7 min on 4 vCPUs (Intel Xeon).", "r²SCAN single point with electric field gradients on a coarser k-mesh as a check (9 atoms, 1,500 k-points): 25 s on 4 vCPUs (Intel Xeon).", "r²SCAN single point (9 atoms, 588 k-points): 25 s on 4 vCPUs (Intel Xeon).", "Together these used 10 vCPU-minutes."]}}